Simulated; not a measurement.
{"formula": "CaZn3Si2", "space_group": "C2/m", "property": "orbital make-up of the electronic states", "method": {"name": "r²SCAN, with Löwdin's projections of the states", "program": "our DFT code", "known_error": "In our tests on 61 crystals, our DFT code and VASP agreed within 0.05 eV on a centre and 1 point on a share nine times in ten, but another choice of orbitals often changes a share by 10 to 60% of itself, and typically moves a centre by 0.1 eV, or by 0.3 for an early metal's d and 0.7 for a metal's p."}, "notes": ["Our DFT code projects the states on free atoms' orbitals, made orthogonal by Löwdin's method, and our own script averages over energy, so counts and shares are approximate.", "A shell's centre is the mean energy of the middle 80% of its filled states, over all its element's atoms, and its marks are the means around their 10% and 90% points. Its count includes its share of the bonds, so a formally empty shell has one too.", "In our tests against measurement (in arXiv:1505.05245 and arXiv:2007.11150), r²SCAN put the d states of Zn and Cd 1.6 to 3.2 eV too high.", "Energies are from the Fermi level, and states are counted down to −17 eV. A shell may have gaps between its marks, so its centre is a mean and needn't be a level. Weight in a distant band can pull a mark far out, and the centre too.", "Densities of states are of both spins, and are converged to about 5%, except beside narrow peaks and in dips. Those at the Fermi level are averaged over about 0.1 eV, so beside a steep edge they take in its tail.", "The empty d shell of Ca is projected on for the shares, and not for the counts.", "The d shell of Ca is wide enough to take in part of the neighbours' states, so its weight at the Fermi level can be too high."], "caution": "Some of these results are doubtful; see the notes after them.", "structure": {"cell": {"a": 15.694, "b": 4.078, "c": 7.274, "beta": 113.46}, "sites": [["Ca", "4i", 0.1467, 0, 0.0705], ["Zn", "4i", 0.0431, 0, 0.385], ["Zn", "4i", 0.326, 0, 0.5692], ["Zn", "4i", 0.3823, 0, 0.2759], ["Si", "4i", 0.2002, 0, 0.6864], ["Si", "4i", 0.4895, 0, 0.8298]], "relaxed_in": "r²SCAN", "starting_structure": "a calculated one from the Alexandria database"}, "values": {"filled_shells": {"Zn 3d": {"electrons_per_atom": 10.0, "centre_eV": -8.17, "lower_mark_eV": -8.6, "upper_mark_eV": -7.7}, "Si 3p": {"electrons_per_atom": 4.0, "centre_eV": -3.62, "lower_mark_eV": -7.4, "upper_mark_eV": -1.3}}, "states_at_the_fermi_level_per_eV_per_atom": 0.19, "mean_states_per_eV_per_atom_in_ranges_from_the_fermi_level": {"−1.5 to 0 eV": 0.22, "−0.3 to 0 eV": 0.16, "0 to 0.3 eV": 0.22, "0 to 1.5 eV": 0.35}, "shares_at_the_fermi_level_percent": {"Si 3p": 31, "Ca 3d": 20, "Zn 3d": 2, "the rest": 47}, "states_at_the_fermi_level_per_eV_per_atom_of_its_element": {"Ca 3d": 0.23, "Zn 3d": 0.008, "Si 3p": 0.18}}, "ground_state": {"method": "r²SCAN", "program": "our DFT code", "energy_above_hull_meV_per_atom": 99, "magnetic_order": "none"}, "notes_on_the_results": {"notes": ["Within 1.5 eV of the Fermi level the density of states, per eV and atom and averaged over about 0.1 eV, is highest (0.52) at +1.40 eV. Within 1.5 eV of the Fermi level it is lowest (0.15) at −0.20 eV.", "The rest of the states lies in shells that aren't named, such as most elements' outer s, or in no orbital, as between the atoms. At the Fermi level it is so large that the named shells are a poor description. Most metals' empty p shells aren't projected on, so their neighbours' counts and shares take in part of that weight."]}, "run_times": {"this_property": ["Our DFT code, r²SCAN single point with density of states, 2 runs (12 atoms, 486 k-points, 2,890-point k-mesh for the density of states): 46 s to 1.9 min each on 16 vCPUs.", "Of these, the runs added for the analysis of the shells (methods run: r²SCAN) used 30 vCPU-minutes.", "Of these, the runs added for the analysis of the Fermi level (methods run: r²SCAN) used 12 vCPU-minutes.", "A calculation may also rest on runs that weren't added for it."]}}